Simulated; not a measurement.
{"formula": "Pd2AuF8", "space_group": "C2/m", "property": "Bader charges", "method": {"name": "r²SCAN, with Bader's analysis of the density", "program": "our DFT code", "known_error": "In our tests on over 100 crystals, our DFT code's and VASP's mean charges of an element differed by 0.01 e in the median, and by about 0.3 e at most, in perchlorates, where our DFT code's match a calculation with all the electrons."}, "notes": ["A Bader charge is not an oxidation state: in a salt it's usually smaller, and in an alloy it also counts how the atoms share the space.", "Our own script averages the atoms' charges, and gives any maximum of the density on a bond between two like atoms of a non-metal or metalloid to those atoms.", "The values leave out spin–orbit coupling.", "The remaining notes are on the crystal's structure and ground state.", "r²SCAN can choose the wrong magnetic order, or give one to a crystal that really has none."], "caution": "The crystal's structure or ground state is in some doubt; see the notes after the results.", "values": {"mean_charges_e": {"Pd": 1.57, "Au": 1.38, "F": -0.56}, "mean_basin_volumes_Å3": {"Pd": 12.8, "Au": 18.1, "F": 14.2}}, "structure": {"cell": {"a": 10.446, "b": 6.773, "c": 4.449, "beta": 91.24}, "sites": [["Pd", "4i", 0.3914, 0, 0.7518], ["Au", "2a", 0, 0, 0], ["F", "4i", 0.2101, 0, 0.7598], ["F", "4i", 0.4136, 0, 0.2528], ["F", "8j", 0.1055, 0.2085, 0.252]], "relaxed_in": "r²SCAN", "starting_structure": "a calculated one from the Alexandria database"}, "ground_state": {"method": "r²SCAN", "program": "our DFT code", "energy_above_hull_meV_per_atom": 98, "magnetic_order": "antiferromagnetic"}, "notes_on_the_results": {"notes": ["The remaining notes are on the crystal's structure and ground state.", "In its magnetic order, a distortion strains the crystal by up to 0.4% and shifts atoms by up to 0.02 Å, which is averaged out in the structure that is given.", "Without a U, the gap in r²SCAN of a compound with moments on an open d shell can be several times too narrow."]}, "run_times": {"this_property": ["Our DFT code, r²SCAN single point with Bader charges (22 atoms, 120 k-points, spin-polarised): 43 s on 16 vCPUs (AMD EPYC)."]}}